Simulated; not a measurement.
{"formula": "Tl2PdF6", "space_group": "P-3m1", "property": "relaxed structure and formation energy", "method": {"name": "r²SCAN", "program": "our DFT code", "known_error": "On oxides and halides in our tests, it missed measured formation enthalpies by 0.07 eV per atom and volumes by 1% on average. Its competing phases and elements may have used any of our builds. Put on one zero, their energies agreed within 0.13 meV per atom in nine of ten, but about one magnetic run in fifty ended in another state."}, "notes": ["A learned potential took the relaxation's first steps, and DFT finished it. No distortion of lower symmetry was looked for, except any that an order of spins or orbitals brings, so the crystal may be unstable against one.", "The values with spin–orbit coupling rest on a further run, with no atom moved. All the others leave it out. In our tests on six compounds, our DFT code and VASP differed by 0.01 eV per atom on average in the coupling's effect on the formation energy.", "The hull is built from a list of measured and predicted phases of these elements, in the same method. Most of those were relaxed by a learned potential and then loosely by DFT, which in a few left the potential's cell as it was.", "In our tests the cohesive energies of 22 transition metals missed by 0.4 eV per atom on average, and a compound carries its elements' errors in proportion.", "Without spin–orbit coupling, which lowers free atoms of Tl, Pb, Bi and Po, the cohesive energy is too high.", "The formation energy is relative to hcp Tl, fcc Pd (ferromagnetic in r²SCAN, unlike the real metal; the moments lower that metal by about 10 meV per Pd atom) and F₂ molecules.", "Our list of phases has no other structure of this formula, so none was compared.", "In our tests on compounds of Rh, Ir, Pd, Pt or Au with oxygen or a halogen, the gap in r²SCAN was typically 30 to 50% narrower than HSE06's, which may itself be too wide."], "structure": {"cell": {"a": 5.898, "c": 4.752}, "sites": [["Tl", "2d", "1/3", "2/3", 0.3003], ["Pd", "1a", 0, 0, 0], ["F", "6i", 0.1576, 0.8424, 0.7776]], "relaxed_in": "r²SCAN", "before_relaxation": {"source": "a calculated one from the Open Quantum Materials Database", "space_group": "P-3m1", "cell": {"a": 5.747, "c": 4.59}, "sites": [["Tl", "2d", "1/3", "2/3", 0.2991], ["Pd", "1a", 0, 0, 0], ["F", "6i", 0.1656, 0.8344, 0.7684]]}}, "values": {"formation_energy_eV_per_atom": -1.813, "energy_above_hull_meV_per_atom": 15, "cohesive_energy_eV_per_atom": 3.32, "band_gap_eV": 2.06, "gap_is_direct": false, "least_direct_gap_eV": 2.11, "density_g_per_cm3": 7.3, "volume_Å3_per_atom": 15.91, "magnetic_order": "none", "formation_energy_with_spin_orbit_eV_per_atom": -1.77, "band_gap_with_spin_orbit_eV": 2.04, "least_direct_gap_with_spin_orbit_eV": 2.1, "dimensions_of_bonding": 3, "is_polar": false, "nearest_neighbours_Å": {"Pd–F": 1.93, "Tl–F": 2.89}, "neighbours": {"Tl": "12 F (3 at 2.89, 6 at 2.97 and 3 at 3.06 Å) [TlF₁₂ anticuboctahedron]", "Pd": "6 F at 1.93 Å [PdF₆ octahedron]", "F": "1 Pd at 1.93 Å and 4 Tl (1 at 2.89, 2 at 2.97 and 1 at 3.06 Å)"}, "shortest_distances_of_other_pairs_Å": {"Tl–Pd": 3.69, "Tl–Tl": 3.9}, "lowest_mixture_of_other_formulas": [{"formula": "Tl2F5", "space_group": "P6_3mc", "share_of_atoms": 0.518, "formation_energy_eV_per_atom": -2.025, "structure_is_by_analogy": true}, {"formula": "TlPdF3", "space_group": "Pm-3m", "share_of_atoms": 0.37, "formation_energy_eV_per_atom": -1.678, "structure_is_from": "the Materials Project"}, {"formula": "PdF2", "space_group": "Pa-3", "share_of_atoms": 0.111, "formation_energy_eV_per_atom": -1.412, "structure_is_from": "the Materials Project"}], "energy_above_that_mixture_meV_per_atom": 15}, "notes_on_the_results": {"notes": ["Through its 12 F, Tl shares faces with 8 Tl and 3 Pd, and corners with 6 Tl and 3 Pd. Through its 6 F, Pd shares faces with 6 Tl, and corners with 6 Tl.", "The PdF₂ in the mixture lies 2 meV per atom below its usual form, which is in space group P4_2/mnm (COD 2310524).", "The relaxed crystal is itself among the listed phases, one from OQMD.", "No moments survive from a start with parallel spins.", "The band gap is indirect, from a point near k = (0.47, 0, 0.27) to L. The least direct gap lies at a point near k = (0.5, 0, 0.33). Here k is in the reciprocal axes of the conventional cell."]}, "run_times": {"relaxation_and_ground_state": ["The learned potential PET-MAD, first guess at the structure, which DFT may not use (9 atoms): 11 s on 4 vCPUs (Intel Xeon).", "Our DFT code, r²SCAN single point, 2 runs (9 atoms): 4 s (48 k-points) and 13 s (80 k-points, spin-polarised) on 4 vCPUs.", "Our DFT code, r²SCAN relaxation (9 atoms, 80 k-points, 7 steps): 14 s on 4 vCPUs (Intel Xeon).", "Our DFT code, r²SCAN relaxation (9 atoms, 384 k-points, 2 steps): 6 s on 16 vCPUs (AMD EPYC).", "Our DFT code, r²SCAN single point with band energies, 3 runs (9 atoms, 80 k-points): from 9 s (bands at 69 k-points) to 11 s (bands at 12 k-points) on 4 vCPUs (Intel Xeon), summing to 29 s.", "Our DFT code, r²SCAN+SOC single point with band energies (9 atoms, 48 k-points, bands at 13 k-points): 8 s on 4 vCPUs (AMD EPYC).", "Together these used 6.9 vCPU-minutes."]}}